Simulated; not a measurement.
{"formula": "Ni8InSn2", "space_group": "Immm", "property": "orbital make-up of the electronic states", "method": {"name": "r²SCAN, with Löwdin's projections of the states", "program": "our DFT code", "known_error": "In our tests on 61 crystals, our DFT code and VASP agreed within 0.05 eV on a centre and 1 point on a share nine times in ten, but another choice of orbitals often changes a share by 10 to 60% of itself, and typically moves a centre by 0.1 eV, or by 0.3 for an early metal's d and 0.7 for a metal's p."}, "notes": ["Our DFT code projects the states on free atoms' orbitals, made orthogonal by Löwdin's method, and our own script averages over energy, so counts and shares are approximate.", "A shell's centre is the mean energy of the middle 80% of its filled states, over all its element's atoms, and its marks are the means around their 10% and 90% points. Its count includes its share of the bonds, so a formally empty shell has one too.", "Energies are from the Fermi level, and states are counted down to −12 eV, or −17 for In 5s, In 5p, Sn 5s and Sn 5p. A shell may have gaps between its marks, so its centre is a mean and needn't be a level. Weight in a distant band can pull a mark far out, and the centre too.", "Densities of states are of both spins, and are converged to about 5%, except beside narrow peaks and in dips. Those at the Fermi level are averaged over about 0.1 eV, so beside a steep edge they take in its tail.", "The rest of the states lies in shells that aren't named, such as most elements' outer s, or in no orbital, as between the atoms. Most metals' empty p shells aren't projected on, so their neighbours' counts and shares take in part of that weight.", "These states are calculated without spin–orbit coupling, which would split In 5p and Sn 5p."], "caution": "The crystal's structure or ground state is in some doubt; see the notes after the results.", "values": {"filled_shells": {"Ni 3d": {"electrons_per_atom": 8.9, "centre_eV": -1.68, "lower_mark_eV": -3.3, "upper_mark_eV": -0.5}, "In 5s": {"electrons_per_atom": 1.3, "centre_eV": -6.88, "lower_mark_eV": -8.8, "upper_mark_eV": -2.9}, "In 5p": {"electrons_per_atom": 2.6, "centre_eV": -3.84, "lower_mark_eV": -7.0, "upper_mark_eV": -1.6}, "Sn 5s": {"electrons_per_atom": 1.5, "centre_eV": -8.26, "lower_mark_eV": -10.2, "upper_mark_eV": -3.5}, "Sn 5p": {"electrons_per_atom": 2.9, "centre_eV": -3.96, "lower_mark_eV": -6.5, "upper_mark_eV": -1.3}}, "states_at_the_fermi_level_per_eV_per_atom": 0.72, "mean_states_per_eV_per_atom_in_ranges_from_the_fermi_level": {"−1.5 to 0 eV": 2.16, "−0.3 to 0 eV": 1.18, "0 to 0.3 eV": 0.54, "0 to 1.5 eV": 0.43}, "shares_at_the_fermi_level_percent": {"Ni 3d": 84, "Sn 5p": 6, "In 5p": 2, "Sn 5s": 1, "In 5s": 1, "the rest": 6}, "states_at_the_fermi_level_per_eV_per_atom_of_its_element": {"Ni 3d": 0.83, "In 5s": 0.066, "In 5p": 0.17, "Sn 5s": 0.046, "Sn 5p": 0.26}}, "structure": {"cell": {"a": 3.652, "b": 7.326, "c": 11.026}, "sites": [["Ni", "4g", 0, 0.2435, 0], ["Ni", "4i", 0, 0, 0.1737], ["Ni", "8l", 0, 0.2538, 0.3295], ["In", "2b", 0, 0.5, 0.5], ["Sn", "4j", 0.5, 0, 0.3472]], "relaxed_in": "r²SCAN", "starting_structure": "a calculated one from the Alexandria database"}, "ground_state": {"method": "r²SCAN", "program": "our DFT code", "energy_above_hull_meV_per_atom": 90, "magnetic_order": "ferromagnetic", "kind_of_order_is_decided_in_this_method": false}, "notes_on_the_results": {"notes": ["Within 1.5 eV of the Fermi level the density of states, per eV and atom and averaged over about 0.1 eV, is highest (3.71) at −1.05 eV. It stays above half of that from −1.38 to −0.58 eV. Within 1.5 eV of the Fermi level it is lowest (0.33) at +1.45 eV.", "The remaining notes are on the crystal's structure and ground state.", "The magnetic order is undecided, since the lowest states are too close to rank with confidence. DFT often gives a metal weak moments that the real one lacks, so this one's may not be real."]}, "run_times": {"this_property": ["Our DFT code, r²SCAN single point with density of states, 2 runs (11 atoms, 20×20×20 k-mesh for the density of states, spin-polarised): 7.6 min (11×11×11 k-mesh) and 15 min (16×16×16 k-mesh) on 16 vCPUs (Intel Xeon)."]}}